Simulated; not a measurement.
{"series": "Ions by the loss of Br from MBr3, in the gas", "what_changes": "the central atom, M", "about": "These values are gathered from the members' own records, and the series may have further members that aren't given here. A pair of members is compared in the methods that have both. The methods disagree on it if two put it in opposite orders, each by more than any stated margin, and it's otherwise too close to tell if one is within that margin. Signs are counted likewise. A percentage is null where the mean size is within the margin. Agreement between methods doesn't show that they're right.", "quantities": [{"quantity": "the threshold at 0 K of dissociative attachment, with the electron on what is lost, in eV", "methods_and_checks": ["A threshold is the least energy that an electron has to bring for the parts at rest, with no barrier or resonance calculated, and a negative one means that the step gives out energy. Single points in PySCF, in a triple-zeta basis with diffuse functions (quadruple zeta for CCSD(T)), on ωB97X-D3(BJ) structures, with a shared spin–orbit shift and, unless the value is vertical, zero-point energy. A member may never have been made. Each ion has the lowest form that any start reached. Other isomers weren't searched for, and may lie lower. Thresholds of attachment aren't checked against measurements."], "members": [{"member": "e⁻ + ScBr3 → ScBr2 + Br⁻", "note": "ωB97M-V is 0.40 eV from CCSD(T) for this value, so the main value is unsure.", "ωB97M-V": 1.01, "PBE0-D3(BJ)": 1.21, "r²SCAN-D4": 1.26, "B2GP-PLYP-D3(BJ)": 1.37, "CCSD(T)": 1.42}, {"member": "e⁻ + YBr3 → YBr2 + Br⁻", "ωB97M-V": 1.39, "PBE0-D3(BJ)": 1.35, "r²SCAN-D4": 1.39, "B2GP-PLYP-D3(BJ)": 1.36, "CCSD(T)": 1.39}, {"member": "e⁻ + LaBr3 → LaBr2 + Br⁻", "ωB97M-V": 1.46, "PBE0-D3(BJ)": 1.37, "r²SCAN-D4": 1.34, "B2GP-PLYP-D3(BJ)": 1.39, "CCSD(T)": 1.39}, {"member": "e⁻ + LuBr3 → LuBr2 + Br⁻", "ωB97M-V": 1.28, "PBE0-D3(BJ)": 1.23, "r²SCAN-D4": 1.29, "B2GP-PLYP-D3(BJ)": 1.3, "CCSD(T)": 1.25}, {"member": "e⁻ + TiBr3 → TiBr2 + Br⁻", "ωB97M-V": 0.32, "PBE0-D3(BJ)": 0.5, "r²SCAN-D4": 0.68, "B2GP-PLYP-D3(BJ)": 0.58, "CCSD(T)": 0.56}, {"member": "e⁻ + ZrBr3 → ZrBr2 + Br⁻", "ωB97M-V": 1.25, "PBE0-D3(BJ)": 1.28, "r²SCAN-D4": 1.29, "B2GP-PLYP-D3(BJ)": 1.41, "CCSD(T)": 1.31}, {"member": "e⁻ + HfBr3 → HfBr2 + Br⁻", "note": "In ωB97M-V, HfBr2 is a mixture of spins (⟨S²⟩ is 0.19, against 0.00 for a pure singlet), and no energy is corrected for that.", "ωB97M-V": 1.05, "PBE0-D3(BJ)": 1.3, "r²SCAN-D4": 1.41, "B2GP-PLYP-D3(BJ)": 1.32, "CCSD(T)": 1.16}, {"member": "e⁻ + VBr3 → VBr2 + Br⁻", "note": "In B2GP-PLYP-D3(BJ), VBr3 slid away from the electronic state that it started in.", "ωB97M-V": -0.59, "PBE0-D3(BJ)": -0.4, "r²SCAN-D4": -0.18, "B2GP-PLYP-D3(BJ)": -0.46, "CCSD(T)": -0.42}, {"member": "e⁻ + NbBr3 → NbBr2 + Br⁻", "ωB97M-V": 0.36, "PBE0-D3(BJ)": 0.41, "r²SCAN-D4": 0.45, "B2GP-PLYP-D3(BJ)": 0.49, "CCSD(T)": 0.35}, {"member": "e⁻ + CrBr3 → CrBr2 + Br⁻", "ωB97M-V": -1.17, "PBE0-D3(BJ)": -0.95, "r²SCAN-D4": -0.65, "B2GP-PLYP-D3(BJ)": -0.92, "CCSD(T)": -0.99}, {"member": "e⁻ + MoBr3 → MoBr2 + Br⁻", "ωB97M-V": -0.04, "PBE0-D3(BJ)": 0.06, "r²SCAN-D4": 0.1, "B2GP-PLYP-D3(BJ)": 0.19, "CCSD(T)": 0.02}, {"member": "e⁻ + WBr3 → WBr2 + Br⁻", "ωB97M-V": 0.49, "PBE0-D3(BJ)": 0.55, "r²SCAN-D4": 0.57, "B2GP-PLYP-D3(BJ)": 0.69, "CCSD(T)": 0.47}, {"member": "e⁻ + MnBr3 → MnBr2 + Br⁻", "ωB97M-V": -2.24, "PBE0-D3(BJ)": -2.0, "r²SCAN-D4": -1.59, "B2GP-PLYP-D3(BJ)": -2.28, "CCSD(T)": -2.29}, {"member": "e⁻ + ReBr3 → ReBr2 + Br⁻", "ωB97M-V": -0.57, "PBE0-D3(BJ)": -0.48, "r²SCAN-D4": -0.38, "B2GP-PLYP-D3(BJ)": -0.38, "CCSD(T)": -0.67}, {"member": "e⁻ + RuBr3 → RuBr2 + Br⁻", "ωB97M-V": -1.46, "PBE0-D3(BJ)": -1.22, "r²SCAN-D4": -0.94, "B2GP-PLYP-D3(BJ)": -1.13, "CCSD(T)": -1.31}, {"member": "e⁻ + OsBr3 → OsBr2 + Br⁻", "ωB97M-V": -0.9, "PBE0-D3(BJ)": -0.51, "r²SCAN-D4": -0.15, "B2GP-PLYP-D3(BJ)": -0.52, "CCSD(T)": -0.77}, {"member": "e⁻ + CoBr3 → CoBr2 + Br⁻", "ωB97M-V": -2.21, "PBE0-D3(BJ)": -1.78, "r²SCAN-D4": -1.23, "B2GP-PLYP-D3(BJ)": -1.93, "CCSD(T)": -1.91}, {"member": "e⁻ + RhBr3 → RhBr2 + Br⁻", "note": "The methods disagree on the spin of RhBr3: the triplet is lower in PBE0-D3(BJ) and r²SCAN-D4, by up to 0.19 eV. The relaxed RhBr3 is taken as the singlet in every method. The methods disagree on the spin of RhBr3: the quintet is lower in r²SCAN-D4, by up to 0.06 eV. The relaxed RhBr3 is taken as the singlet in every method.", "ωB97M-V": -1.66, "PBE0-D3(BJ)": -1.54, "r²SCAN-D4": -1.33, "B2GP-PLYP-D3(BJ)": -1.08, "CCSD(T)": -1.41}, {"member": "e⁻ + IrBr3 → IrBr2 + Br⁻", "ωB97M-V": -1.41, "PBE0-D3(BJ)": -1.1, "r²SCAN-D4": -1.0, "B2GP-PLYP-D3(BJ)": -1.06, "CCSD(T)": -1.25}, {"member": "e⁻ + PtBr3 → PtBr2 + Br⁻", "ωB97M-V": -1.78, "PBE0-D3(BJ)": -1.63, "r²SCAN-D4": -1.63, "B2GP-PLYP-D3(BJ)": -1.51, "CCSD(T)": -1.74}, {"member": "e⁻ + AuBr3 → AuBr2 + Br⁻", "ωB97M-V": -2.39, "PBE0-D3(BJ)": -2.37, "r²SCAN-D4": -2.37, "B2GP-PLYP-D3(BJ)": -2.28, "CCSD(T)": -2.33}, {"member": "e⁻ + BBr3 → BBr2 + Br⁻", "ωB97M-V": 1.02, "PBE0-D3(BJ)": 0.93, "r²SCAN-D4": 0.8, "B2GP-PLYP-D3(BJ)": 0.96, "CCSD(T)": 0.93}, {"member": "e⁻ + AlBr3 → AlBr2 + Br⁻", "ωB97M-V": 0.93, "PBE0-D3(BJ)": 0.82, "r²SCAN-D4": 0.8, "B2GP-PLYP-D3(BJ)": 0.91, "CCSD(T)": 0.93}, {"member": "e⁻ + GaBr3 → GaBr2 + Br⁻", "ωB97M-V": 0.16, "PBE0-D3(BJ)": 0.18, "r²SCAN-D4": 0.14, "B2GP-PLYP-D3(BJ)": 0.25, "CCSD(T)": 0.25}, {"member": "e⁻ + InBr3 → InBr2 + Br⁻", "ωB97M-V": -0.13, "PBE0-D3(BJ)": -0.16, "r²SCAN-D4": -0.21, "B2GP-PLYP-D3(BJ)": -0.12, "CCSD(T)": -0.11}, {"member": "e⁻ + CBr3 → CBr2 + Br⁻", "ωB97M-V": -1.0, "PBE0-D3(BJ)": -0.74, "r²SCAN-D4": -0.85, "B2GP-PLYP-D3(BJ)": -0.87, "CCSD(T)": -1.04}, {"member": "e⁻ + SiBr3 → SiBr2 + Br⁻", "ωB97M-V": -1.24, "PBE0-D3(BJ)": -0.9, "r²SCAN-D4": -0.84, "B2GP-PLYP-D3(BJ)": -1.03, "CCSD(T)": -1.16}, {"member": "e⁻ + GeBr3 → GeBr2 + Br⁻", "ωB97M-V": -1.85, "PBE0-D3(BJ)": -1.65, "r²SCAN-D4": -1.62, "B2GP-PLYP-D3(BJ)": -1.74, "CCSD(T)": -1.84}, {"member": "e⁻ + SnBr3 → SnBr2 + Br⁻", "ωB97M-V": -1.85, "PBE0-D3(BJ)": -1.72, "r²SCAN-D4": -1.69, "B2GP-PLYP-D3(BJ)": -1.85, "CCSD(T)": -1.9}, {"member": "e⁻ + PbBr3 → PbBr2 + Br⁻", "ωB97M-V": -2.46, "PBE0-D3(BJ)": -2.29, "r²SCAN-D4": -2.26, "B2GP-PLYP-D3(BJ)": -2.41, "CCSD(T)": -2.52}, {"member": "e⁻ + NBr3 → NBr2 + Br⁻", "ωB97M-V": -2.12, "PBE0-D3(BJ)": -2.18, "r²SCAN-D4": -2.3, "B2GP-PLYP-D3(BJ)": -2.06, "CCSD(T)": -2.08}, {"member": "e⁻ + PBr3 → PBr2 + Br⁻", "ωB97M-V": -0.7, "PBE0-D3(BJ)": -0.69, "r²SCAN-D4": -0.76, "B2GP-PLYP-D3(BJ)": -0.71, "CCSD(T)": -0.75}, {"member": "e⁻ + AsBr3 → AsBr2 + Br⁻", "ωB97M-V": -0.79, "PBE0-D3(BJ)": -0.69, "r²SCAN-D4": -0.74, "B2GP-PLYP-D3(BJ)": -0.71, "CCSD(T)": -0.78}, {"member": "e⁻ + SbBr3 → SbBr2 + Br⁻", "ωB97M-V": -0.59, "PBE0-D3(BJ)": -0.49, "r²SCAN-D4": -0.53, "B2GP-PLYP-D3(BJ)": -0.49, "CCSD(T)": -0.55}, {"member": "e⁻ + BiBr3 → BiBr2 + Br⁻", "ωB97M-V": -0.8, "PBE0-D3(BJ)": -0.67, "r²SCAN-D4": -0.7, "B2GP-PLYP-D3(BJ)": -0.68, "CCSD(T)": -0.78}, {"member": "e⁻ + SeBr3 → SeBr2 + Br⁻", "ωB97M-V": -2.69, "PBE0-D3(BJ)": -2.33, "r²SCAN-D4": -2.2, "B2GP-PLYP-D3(BJ)": -2.52, "CCSD(T)": -2.69}, {"member": "e⁻ + TeBr3 → TeBr2 + Br⁻", "ωB97M-V": -2.28, "PBE0-D3(BJ)": -1.96, "r²SCAN-D4": -1.86, "B2GP-PLYP-D3(BJ)": -2.11, "CCSD(T)": -2.28}], "agreement": {"margin": 0.05, "all methods": {"on_each_member's_sign": {"agree": 36, "disagree": 0, "too_close_to_tell": 1}, "on_each_pair's_order": {"agree": 598, "disagree": 33, "too_close_to_tell": 35}}, "PBE0-D3(BJ) against ωB97M-V": {"on_each_member's_sign": {"agree": 36, "disagree": 0, "too_close_to_tell": 1}, "on_each_pair's_order": {"agree": 630, "disagree": 8, "too_close_to_tell": 28}, "mean_difference": 0.134, "mean_absolute_difference_as_percent_of_the_mean_size": 12.9, "mean_absolute_difference_in_changes_between_members_as_percent_of_their_mean_size": 11.2}, "r²SCAN-D4 against ωB97M-V": {"on_each_member's_sign": {"agree": 36, "disagree": 0, "too_close_to_tell": 1}, "on_each_pair's_order": {"agree": 610, "disagree": 26, "too_close_to_tell": 30}, "mean_difference": 0.208, "mean_absolute_difference_as_percent_of_the_mean_size": 20.4, "mean_absolute_difference_in_changes_between_members_as_percent_of_their_mean_size": 20.2}, "B2GP-PLYP-D3(BJ) against ωB97M-V": {"on_each_member's_sign": {"agree": 36, "disagree": 0, "too_close_to_tell": 1}, "on_each_pair's_order": {"agree": 629, "disagree": 5, "too_close_to_tell": 32}, "mean_difference": 0.151, "mean_absolute_difference_as_percent_of_the_mean_size": 13.2, "mean_absolute_difference_in_changes_between_members_as_percent_of_their_mean_size": 10.9}, "CCSD(T) against ωB97M-V": {"on_each_member's_sign": {"agree": 36, "disagree": 0, "too_close_to_tell": 1}, "on_each_pair's_order": {"agree": 636, "disagree": 4, "too_close_to_tell": 26}, "mean_difference": 0.0557, "mean_absolute_difference_as_percent_of_the_mean_size": 7.0, "mean_absolute_difference_in_changes_between_members_as_percent_of_their_mean_size": 8.3}}}, {"quantity": "the threshold at 0 K of dissociative ionisation, in eV", "methods_and_checks": ["A threshold is the least energy that an electron has to bring for the parts at rest, with no barrier or resonance calculated, and a negative one means that the step gives out energy. Single points in PySCF, in a triple-zeta basis with diffuse functions (quadruple zeta for CCSD(T)), on ωB97X-D3(BJ) structures, with a shared spin–orbit shift and, unless the value is vertical, zero-point energy. A member may never have been made. Each ion has the lowest form that any start reached. Other isomers weren't searched for, and may lie lower. The check that follows covers only the members that are marked as within it. On 16 measured thresholds of dissociative ionisation (of halomethanes, three hydrides and three carbonyls), ωB97M-V is off by a mean of 0.25 eV (2.1%), which passes the limit of 3% that was set beforehand, as do its trends."], "members": [{"member": "e⁻ + YBr3 → YBr2⁺ + Br + 2 e⁻", "ωB97M-V": 11.15, "PBE0-D3(BJ)": 11.13, "r²SCAN-D4": 11.18, "B2GP-PLYP-D3(BJ)": 11.16, "CCSD(T)": 11.25}, {"member": "e⁻ + LaBr3 → LaBr2⁺ + Br + 2 e⁻", "ωB97M-V": 10.58, "PBE0-D3(BJ)": 10.57, "r²SCAN-D4": 10.61, "B2GP-PLYP-D3(BJ)": 10.57, "CCSD(T)": 10.61}, {"member": "e⁻ + LuBr3 → LuBr2⁺ + Br + 2 e⁻", "ωB97M-V": 11.4, "PBE0-D3(BJ)": 11.4, "r²SCAN-D4": 11.5, "B2GP-PLYP-D3(BJ)": 11.46, "CCSD(T)": 11.42}, {"member": "e⁻ + TiBr3 → TiBr2⁺ + Br + 2 e⁻", "ωB97M-V": 11.66, "PBE0-D3(BJ)": 11.73, "r²SCAN-D4": 11.82, "B2GP-PLYP-D3(BJ)": 11.78, "CCSD(T)": 11.82}, {"member": "e⁻ + ZrBr3 → ZrBr2⁺ + Br + 2 e⁻", "ωB97M-V": 11.63, "PBE0-D3(BJ)": 11.66, "r²SCAN-D4": 11.72, "B2GP-PLYP-D3(BJ)": 11.75, "CCSD(T)": 11.75}, {"member": "e⁻ + HfBr3 → HfBr2⁺ + Br + 2 e⁻", "ωB97M-V": 11.85, "PBE0-D3(BJ)": 11.85, "r²SCAN-D4": 11.98, "B2GP-PLYP-D3(BJ)": 11.88, "CCSD(T)": 11.92}, {"member": "e⁻ + VBr3 → VBr2⁺ + Br + 2 e⁻", "note": "In B2GP-PLYP-D3(BJ), VBr3 slid away from the electronic state that it started in.", "ωB97M-V": 11.66, "PBE0-D3(BJ)": 11.69, "r²SCAN-D4": 11.72, "B2GP-PLYP-D3(BJ)": 11.61, "CCSD(T)": 11.7}, {"member": "e⁻ + NbBr3 → NbBr2⁺ + Br + 2 e⁻", "ωB97M-V": 11.51, "PBE0-D3(BJ)": 11.55, "r²SCAN-D4": 11.59, "B2GP-PLYP-D3(BJ)": 11.55, "CCSD(T)": 11.58}, {"member": "e⁻ + CrBr3 → CrBr2⁺ + Br + 2 e⁻", "note": "In the reference determinant of B2GP-PLYP-D3(BJ), CrBr2⁺ is a mixture of spins (⟨S²⟩ is 4.09, against 3.75 for a pure quartet), which makes B2GP-PLYP-D3(BJ) less sure.", "ωB97M-V": 11.63, "PBE0-D3(BJ)": 11.66, "r²SCAN-D4": 11.69, "B2GP-PLYP-D3(BJ)": 11.58, "CCSD(T)": 11.64}, {"member": "e⁻ + MoBr3 → MoBr2⁺ + Br + 2 e⁻", "ωB97M-V": 11.73, "PBE0-D3(BJ)": 11.75, "r²SCAN-D4": 11.73, "B2GP-PLYP-D3(BJ)": 11.74, "CCSD(T)": 11.71}, {"member": "e⁻ + WBr3 → WBr2⁺ + Br + 2 e⁻", "ωB97M-V": 11.66, "PBE0-D3(BJ)": 11.67, "r²SCAN-D4": 11.65, "B2GP-PLYP-D3(BJ)": 11.67, "CCSD(T)": 11.57}, {"member": "e⁻ + MnBr3 → MnBr2⁺ + Br + 2 e⁻", "note": "In ωB97M-V, MnBr2⁺ is a mixture of spins (⟨S²⟩ is 6.80, against 6.00 for a pure quintet), and no energy is corrected for that.", "ωB97M-V": 11.27, "PBE0-D3(BJ)": 11.4, "r²SCAN-D4": 11.8, "B2GP-PLYP-D3(BJ)": 11.27, "CCSD(T)": 11.39}, {"member": "e⁻ + ReBr3 → ReBr2⁺ + Br + 2 e⁻", "ωB97M-V": 11.39, "PBE0-D3(BJ)": 11.41, "r²SCAN-D4": 11.43, "B2GP-PLYP-D3(BJ)": 11.42, "CCSD(T)": 11.37}, {"member": "e⁻ + RuBr3 → RuBr2⁺ + Br + 2 e⁻", "note": "The methods disagree on the spin of RuBr2⁺: the sextet is lower in r²SCAN-D4, by up to 0.02 eV. The relaxed RuBr2⁺ is taken as the quartet in every method.", "ωB97M-V": 11.18, "PBE0-D3(BJ)": 11.29, "r²SCAN-D4": 11.42, "B2GP-PLYP-D3(BJ)": 11.31, "CCSD(T)": 11.29}, {"member": "e⁻ + OsBr3 → OsBr2⁺ + Br + 2 e⁻", "ωB97M-V": 11.6, "PBE0-D3(BJ)": 11.54, "r²SCAN-D4": 11.69, "B2GP-PLYP-D3(BJ)": 11.69, "CCSD(T)": 11.5}, {"member": "e⁻ + CoBr3 → CoBr2⁺ + Br + 2 e⁻", "note": "The triplet of CoBr2⁺ lies too close to its quintet to be sure of its spin.", "ωB97M-V": 11.48, "PBE0-D3(BJ)": 11.44, "r²SCAN-D4": 11.63, "B2GP-PLYP-D3(BJ)": 11.35, "CCSD(T)": 11.53}, {"member": "e⁻ + RhBr3 → RhBr2⁺ + Br + 2 e⁻", "note": "The methods disagree on the spin of RhBr3: the triplet is lower in PBE0-D3(BJ) and r²SCAN-D4, by up to 0.19 eV. The relaxed RhBr3 is taken as the singlet in every method. The methods disagree on the spin of RhBr3: the quintet is lower in r²SCAN-D4, by up to 0.06 eV. The relaxed RhBr3 is taken as the singlet in every method. Its own record has more doubts.", "ωB97M-V": 11.25, "PBE0-D3(BJ)": 11.26, "r²SCAN-D4": 11.35, "B2GP-PLYP-D3(BJ)": 11.64, "CCSD(T)": 11.34}, {"member": "e⁻ + IrBr3 → IrBr2⁺ + Br + 2 e⁻", "note": "The triplet of IrBr2⁺ lies too close to its quintet to be sure of its spin.", "ωB97M-V": 11.58, "PBE0-D3(BJ)": 11.6, "r²SCAN-D4": 11.7, "B2GP-PLYP-D3(BJ)": 11.68, "CCSD(T)": 11.67}, {"member": "e⁻ + PtBr3 → PtBr2⁺ + Br + 2 e⁻", "note": "The methods disagree on the spin of PtBr2⁺: the quartet is lower in PBE0-D3(BJ) and r²SCAN-D4, by up to 0.10 eV. The relaxed PtBr2⁺ is taken as the doublet in every method.", "ωB97M-V": 11.55, "PBE0-D3(BJ)": 11.65, "r²SCAN-D4": 11.73, "B2GP-PLYP-D3(BJ)": 11.6, "CCSD(T)": 11.57}, {"member": "e⁻ + AuBr3 → AuBr2⁺ (rearranged) + Br + 2 e⁻", "note": "AuBr2⁺ has 1 stretched or broken Au–Br bond (3.65 Å) and 1 new Br–Br contact at a bonding distance (2.28 Å). So this value isn't comparable with an intact ion's. The methods disagree on the spin of AuBr2⁺: the triplet is lower in r²SCAN-D4, by up to 0.63 eV. The relaxed AuBr2⁺ is taken as the singlet in every method.", "ωB97M-V": 10.74, "PBE0-D3(BJ)": 11.17, "r²SCAN-D4": 11.72, "B2GP-PLYP-D3(BJ)": 11.21, "CCSD(T)": 11.05}, {"member": "e⁻ + BBr3 → BBr2⁺ + Br + 2 e⁻", "ωB97M-V": 11.26, "PBE0-D3(BJ)": 11.41, "r²SCAN-D4": 11.37, "B2GP-PLYP-D3(BJ)": 11.26, "CCSD(T)": 11.31}, {"member": "e⁻ + AlBr3 → AlBr2⁺ + Br + 2 e⁻", "ωB97M-V": 11.65, "PBE0-D3(BJ)": 11.74, "r²SCAN-D4": 11.81, "B2GP-PLYP-D3(BJ)": 11.67, "CCSD(T)": 11.74}, {"member": "e⁻ + GaBr3 → GaBr2⁺ + Br + 2 e⁻", "ωB97M-V": 11.22, "PBE0-D3(BJ)": 11.3, "r²SCAN-D4": 11.41, "B2GP-PLYP-D3(BJ)": 11.26, "CCSD(T)": 11.31}, {"member": "e⁻ + InBr3 → InBr2⁺ + Br + 2 e⁻", "ωB97M-V": 10.9, "PBE0-D3(BJ)": 10.94, "r²SCAN-D4": 11.05, "B2GP-PLYP-D3(BJ)": 10.92, "CCSD(T)": 10.96}, {"member": "e⁻ + CBr3 → CBr2⁺ + Br + 2 e⁻", "ωB97M-V": 11.04, "PBE0-D3(BJ)": 11.15, "r²SCAN-D4": 11.05, "B2GP-PLYP-D3(BJ)": 11.01, "CCSD(T)": 11.06}, {"member": "e⁻ + SiBr3 → SiBr2⁺ + Br + 2 e⁻", "ωB97M-V": 11.27, "PBE0-D3(BJ)": 11.47, "r²SCAN-D4": 11.48, "B2GP-PLYP-D3(BJ)": 11.35, "CCSD(T)": 11.37}, {"member": "e⁻ + GeBr3 → GeBr2⁺ + Br + 2 e⁻", "ωB97M-V": 11.01, "PBE0-D3(BJ)": 11.15, "r²SCAN-D4": 11.21, "B2GP-PLYP-D3(BJ)": 11.08, "CCSD(T)": 11.08}, {"member": "e⁻ + SnBr3 → SnBr2⁺ + Br + 2 e⁻", "ωB97M-V": 10.86, "PBE0-D3(BJ)": 10.92, "r²SCAN-D4": 11.0, "B2GP-PLYP-D3(BJ)": 10.87, "CCSD(T)": 10.89}, {"member": "e⁻ + PbBr3 → PbBr2⁺ + Br + 2 e⁻", "ωB97M-V": 10.1, "PBE0-D3(BJ)": 10.2, "r²SCAN-D4": 10.31, "B2GP-PLYP-D3(BJ)": 10.13, "CCSD(T)": 10.13}, {"member": "e⁻ + NBr3 → NBr2⁺ + Br + 2 e⁻", "ωB97M-V": 10.7, "PBE0-D3(BJ)": 10.7, "r²SCAN-D4": 10.6, "B2GP-PLYP-D3(BJ)": 10.65, "CCSD(T)": 10.7}, {"member": "e⁻ + PBr3 → PBr2⁺ + Br + 2 e⁻", "ωB97M-V": 10.9, "PBE0-D3(BJ)": 11.06, "r²SCAN-D4": 11.04, "B2GP-PLYP-D3(BJ)": 10.92, "CCSD(T)": 10.92}, {"member": "e⁻ + AsBr3 → AsBr2⁺ + Br + 2 e⁻", "ωB97M-V": 10.85, "PBE0-D3(BJ)": 10.98, "r²SCAN-D4": 10.98, "B2GP-PLYP-D3(BJ)": 10.87, "CCSD(T)": 10.86}, {"member": "e⁻ + SbBr3 → SbBr2⁺ + Br + 2 e⁻", "ωB97M-V": 10.78, "PBE0-D3(BJ)": 10.87, "r²SCAN-D4": 10.89, "B2GP-PLYP-D3(BJ)": 10.79, "CCSD(T)": 10.78}, {"member": "e⁻ + BiBr3 → BiBr2⁺ + Br + 2 e⁻", "ωB97M-V": 10.58, "PBE0-D3(BJ)": 10.66, "r²SCAN-D4": 10.7, "B2GP-PLYP-D3(BJ)": 10.6, "CCSD(T)": 10.54}, {"member": "e⁻ + SeBr3 → SeBr2⁺ + Br + 2 e⁻", "ωB97M-V": 9.5, "PBE0-D3(BJ)": 9.75, "r²SCAN-D4": 9.85, "B2GP-PLYP-D3(BJ)": 9.6, "CCSD(T)": 9.57}, {"member": "e⁻ + TeBr3 → TeBr2⁺ + Br + 2 e⁻", "ωB97M-V": 9.53, "PBE0-D3(BJ)": 9.76, "r²SCAN-D4": 9.84, "B2GP-PLYP-D3(BJ)": 9.62, "CCSD(T)": 9.56}], "agreement": {"margin": 0.05, "all methods": {"on_each_member's_sign": {"agree": 36, "disagree": 0}, "on_each_pair's_order": {"agree": 485, "disagree": 59, "too_close_to_tell": 86}}, "PBE0-D3(BJ) against ωB97M-V": {"on_each_member's_sign": {"agree": 36, "disagree": 0}, "on_each_pair's_order": {"agree": 550, "disagree": 6, "too_close_to_tell": 74}, "mean_difference": 0.0786, "mean_absolute_difference_as_percent_of_the_mean_size": 0.8, "mean_absolute_difference_in_changes_between_members_as_percent_of_their_mean_size": 16.5}, "r²SCAN-D4 against ωB97M-V": {"on_each_member's_sign": {"agree": 36, "disagree": 0}, "on_each_pair's_order": {"agree": 514, "disagree": 34, "too_close_to_tell": 82}, "mean_difference": 0.156, "mean_absolute_difference_as_percent_of_the_mean_size": 1.5, "mean_absolute_difference_in_changes_between_members_as_percent_of_their_mean_size": 26.2}, "B2GP-PLYP-D3(BJ) against ωB97M-V": {"on_each_member's_sign": {"agree": 36, "disagree": 0}, "on_each_pair's_order": {"agree": 542, "disagree": 15, "too_close_to_tell": 73}, "mean_difference": 0.0519, "mean_absolute_difference_as_percent_of_the_mean_size": 0.6, "mean_absolute_difference_in_changes_between_members_as_percent_of_their_mean_size": 16.3}, "CCSD(T) against ωB97M-V": {"on_each_member's_sign": {"agree": 36, "disagree": 0}, "on_each_pair's_order": {"agree": 555, "disagree": 7, "too_close_to_tell": 68}, "mean_difference": 0.0503, "mean_absolute_difference_as_percent_of_the_mean_size": 0.6, "mean_absolute_difference_in_changes_between_members_as_percent_of_their_mean_size": 12.5}}}, {"quantity": "the threshold at 0 K of dissociative attachment, with the electron on what remains, in eV", "methods_and_checks": ["A threshold is the least energy that an electron has to bring for the parts at rest, with no barrier or resonance calculated, and a negative one means that the step gives out energy. Single points in PySCF, in a triple-zeta basis with diffuse functions (quadruple zeta for CCSD(T)), on ωB97X-D3(BJ) structures, with a shared spin–orbit shift and, unless the value is vertical, zero-point energy. A member may never have been made. Each ion has the lowest form that any start reached. Other isomers weren't searched for, and may lie lower. Thresholds of attachment aren't checked against measurements."], "members": [{"member": "e⁻ + YBr3 → YBr2⁻ + Br", "ωB97M-V": 2.92, "PBE0-D3(BJ)": 3.15, "r²SCAN-D4": 3.42, "B2GP-PLYP-D3(BJ)": 2.98, "CCSD(T)": 2.89}, {"member": "e⁻ + LaBr3 → LaBr2⁻ + Br", "ωB97M-V": 3.28, "PBE0-D3(BJ)": 3.42, "r²SCAN-D4": 3.36, "B2GP-PLYP-D3(BJ)": 3.26, "CCSD(T)": 3.09}, {"member": "e⁻ + LuBr3 → LuBr2⁻ + Br", "ωB97M-V": 2.58, "PBE0-D3(BJ)": 2.78, "r²SCAN-D4": 3.06, "B2GP-PLYP-D3(BJ)": 2.73, "CCSD(T)": 2.59}, {"member": "e⁻ + TiBr3 → TiBr2⁻ + Br", "note": "The methods disagree on the spin of TiBr2⁻: in CCSD(T) the doublet, at the neutral's structure, is 0.09 eV below the relaxed quartet that is given, in electronic energy. The methods disagree on the spin of TiBr2⁻: the doublet is lower in ωB97M-V, by up to 0.08 eV. The relaxed TiBr2⁻ is taken as the quartet in every method. ωB97M-V is 0.37 eV from CCSD(T) for this value, so the main value is unsure.", "ωB97M-V": 2.14, "PBE0-D3(BJ)": 2.27, "r²SCAN-D4": 2.48, "B2GP-PLYP-D3(BJ)": 2.46, "CCSD(T)": 2.51}, {"member": "e⁻ + ZrBr3 → ZrBr2⁻ + Br", "note": "The methods disagree on the spin of ZrBr2⁻: the quartet is lower in PBE0-D3(BJ) and r²SCAN-D4, by up to 0.22 eV. The relaxed ZrBr2⁻ is taken as the doublet in every method.", "ωB97M-V": 2.84, "PBE0-D3(BJ)": 3.2, "r²SCAN-D4": 3.43, "B2GP-PLYP-D3(BJ)": 3.11, "CCSD(T)": 2.92}, {"member": "e⁻ + HfBr3 → HfBr2⁻ + Br", "ωB97M-V": 2.93, "PBE0-D3(BJ)": 3.21, "r²SCAN-D4": 3.44, "B2GP-PLYP-D3(BJ)": 3.13, "CCSD(T)": 2.97}, {"member": "e⁻ + VBr3 → VBr2⁻ + Br", "note": "In B2GP-PLYP-D3(BJ), VBr3 slid away from the electronic state that it started in.", "ωB97M-V": 0.86, "PBE0-D3(BJ)": 1.04, "r²SCAN-D4": 1.4, "B2GP-PLYP-D3(BJ)": 1.02, "CCSD(T)": 1.2}, {"member": "e⁻ + NbBr3 → NbBr2⁻ + Br", "note": "The triplet of NbBr2⁻ lies too close to its quintet to be sure of its spin.", "ωB97M-V": 1.93, "PBE0-D3(BJ)": 1.99, "r²SCAN-D4": 2.12, "B2GP-PLYP-D3(BJ)": 2.16, "CCSD(T)": 2.0}, {"member": "e⁻ + CrBr3 → CrBr2⁻ + Br", "note": "CCSD(T) is unsure, since its triples move it by 0.66 eV for this value.", "ωB97M-V": -0.69, "PBE0-D3(BJ)": -0.45, "r²SCAN-D4": -0.04, "B2GP-PLYP-D3(BJ)": -0.49, "CCSD(T)": -0.44}, {"member": "e⁻ + MoBr3 → MoBr2⁻ + Br", "ωB97M-V": 0.6, "PBE0-D3(BJ)": 0.74, "r²SCAN-D4": 0.89, "B2GP-PLYP-D3(BJ)": 0.86, "CCSD(T)": 0.6}, {"member": "e⁻ + WBr3 → WBr2⁻ + Br", "note": "The quartet of WBr2⁻ lies too close to its sextet to be sure of its spin.", "ωB97M-V": 1.72, "PBE0-D3(BJ)": 1.76, "r²SCAN-D4": 1.89, "B2GP-PLYP-D3(BJ)": 1.97, "CCSD(T)": 1.64}, {"member": "e⁻ + MnBr3 → MnBr2⁻ + Br", "note": "In the reference determinant of B2GP-PLYP-D3(BJ), MnBr2⁻ is a mixture of spins (⟨S²⟩ is 6.62, against 6.00 for a pure quintet), which makes B2GP-PLYP-D3(BJ) less sure.", "ωB97M-V": -0.72, "PBE0-D3(BJ)": -0.15, "r²SCAN-D4": 0.33, "B2GP-PLYP-D3(BJ)": -0.4, "CCSD(T)": -0.47}, {"member": "e⁻ + ReBr3 → ReBr2⁻ + Br", "ωB97M-V": 0.17, "PBE0-D3(BJ)": 0.69, "r²SCAN-D4": 0.97, "B2GP-PLYP-D3(BJ)": 0.5, "CCSD(T)": 0.28}, {"member": "e⁻ + RuBr3 → RuBr2⁻ + Br", "ωB97M-V": -1.13, "PBE0-D3(BJ)": -0.57, "r²SCAN-D4": -0.19, "B2GP-PLYP-D3(BJ)": -0.7, "CCSD(T)": -0.85}, {"member": "e⁻ + OsBr3 → OsBr2⁻ + Br", "ωB97M-V": -0.46, "PBE0-D3(BJ)": -0.03, "r²SCAN-D4": 0.19, "B2GP-PLYP-D3(BJ)": -0.14, "CCSD(T)": -0.36}, {"member": "e⁻ + CoBr3 → CoBr2⁻ + Br", "note": "ωB97M-V is 0.38 eV from CCSD(T) for this value, so the main value is unsure.", "ωB97M-V": -1.65, "PBE0-D3(BJ)": -1.06, "r²SCAN-D4": -0.51, "B2GP-PLYP-D3(BJ)": -1.6, "CCSD(T)": -1.27}, {"member": "e⁻ + RhBr3 → RhBr2⁻ + Br", "note": "The methods disagree on the spin of RhBr3: the triplet is lower in PBE0-D3(BJ) and r²SCAN-D4, by up to 0.19 eV. The relaxed RhBr3 is taken as the singlet in every method. The methods disagree on the spin of RhBr3: the quintet is lower in r²SCAN-D4, by up to 0.06 eV. The relaxed RhBr3 is taken as the singlet in every method.", "ωB97M-V": -1.98, "PBE0-D3(BJ)": -1.59, "r²SCAN-D4": -1.27, "B2GP-PLYP-D3(BJ)": -1.44, "CCSD(T)": -1.69}, {"member": "e⁻ + IrBr3 → IrBr2⁻ + Br", "ωB97M-V": -1.35, "PBE0-D3(BJ)": -0.87, "r²SCAN-D4": -0.63, "B2GP-PLYP-D3(BJ)": -0.98, "CCSD(T)": -1.16}, {"member": "e⁻ + PtBr3 → PtBr2⁻ + Br", "ωB97M-V": -2.23, "PBE0-D3(BJ)": -1.79, "r²SCAN-D4": -1.53, "B2GP-PLYP-D3(BJ)": -1.85, "CCSD(T)": -2.1}, {"member": "e⁻ + AuBr3 → AuBr2⁻ + Br", "ωB97M-V": -3.59, "PBE0-D3(BJ)": -3.2, "r²SCAN-D4": -2.94, "B2GP-PLYP-D3(BJ)": -3.32, "CCSD(T)": -3.5}, {"member": "e⁻ + BBr3 → BBr2⁻ + Br", "ωB97M-V": 2.56, "PBE0-D3(BJ)": 2.75, "r²SCAN-D4": 2.74, "B2GP-PLYP-D3(BJ)": 2.7, "CCSD(T)": 2.47}, {"member": "e⁻ + AlBr3 → AlBr2⁻ + Br", "ωB97M-V": 1.59, "PBE0-D3(BJ)": 1.71, "r²SCAN-D4": 1.89, "B2GP-PLYP-D3(BJ)": 1.74, "CCSD(T)": 1.69}, {"member": "e⁻ + GaBr3 → GaBr2⁻ + Br", "ωB97M-V": 0.23, "PBE0-D3(BJ)": 0.41, "r²SCAN-D4": 0.47, "B2GP-PLYP-D3(BJ)": 0.41, "CCSD(T)": 0.35}, {"member": "e⁻ + InBr3 → InBr2⁻ + Br", "ωB97M-V": -0.2, "PBE0-D3(BJ)": -0.1, "r²SCAN-D4": -0.07, "B2GP-PLYP-D3(BJ)": -0.21, "CCSD(T)": -0.22}, {"member": "e⁻ + CBr3 → CBr2⁻ + Br", "ωB97M-V": 0.35, "PBE0-D3(BJ)": 0.51, "r²SCAN-D4": 0.38, "B2GP-PLYP-D3(BJ)": 0.41, "CCSD(T)": 0.3}, {"member": "e⁻ + SiBr3 → SiBr2⁻ + Br", "ωB97M-V": 0.65, "PBE0-D3(BJ)": 0.81, "r²SCAN-D4": 0.9, "B2GP-PLYP-D3(BJ)": 0.78, "CCSD(T)": 0.65}, {"member": "e⁻ + GeBr3 → GeBr2⁻ + Br", "ωB97M-V": -0.24, "PBE0-D3(BJ)": -0.04, "r²SCAN-D4": 0.01, "B2GP-PLYP-D3(BJ)": -0.1, "CCSD(T)": -0.22}, {"member": "e⁻ + SnBr3 → SnBr2⁻ + Br", "ωB97M-V": -0.36, "PBE0-D3(BJ)": -0.19, "r²SCAN-D4": -0.13, "B2GP-PLYP-D3(BJ)": -0.29, "CCSD(T)": -0.36}, {"member": "e⁻ + PbBr3 → PbBr2⁻ + Br", "ωB97M-V": -1.13, "PBE0-D3(BJ)": -0.88, "r²SCAN-D4": -0.82, "B2GP-PLYP-D3(BJ)": -1.0, "CCSD(T)": -1.13}, {"member": "e⁻ + NBr3 → NBr2⁻ (as loosely held pieces) + Br", "note": "NBr2⁻ has 1 stretched or broken N–Br bond (4.89 Å). Without the long bond, its pieces are NBr (Hirshfeld charge -0.16) and Br (Hirshfeld charge -0.83). So this value isn't comparable with an intact ion's.", "ωB97M-V": -1.2, "PBE0-D3(BJ)": -1.19, "r²SCAN-D4": -1.3, "B2GP-PLYP-D3(BJ)": -1.13, "CCSD(T)": -1.13}, {"member": "e⁻ + PBr3 → PBr2⁻ + Br", "ωB97M-V": 0.69, "PBE0-D3(BJ)": 0.88, "r²SCAN-D4": 0.95, "B2GP-PLYP-D3(BJ)": 0.78, "CCSD(T)": 0.64}, {"member": "e⁻ + AsBr3 → AsBr2⁻ + Br", "note": "The methods disagree on the spin of AsBr2⁻: the triplet is lower in PBE0-D3(BJ) and r²SCAN-D4, by up to 0.12 eV. The relaxed AsBr2⁻ is taken as the singlet in every method.", "ωB97M-V": 0.53, "PBE0-D3(BJ)": 0.78, "r²SCAN-D4": 0.85, "B2GP-PLYP-D3(BJ)": 0.69, "CCSD(T)": 0.53}, {"member": "e⁻ + SbBr3 → SbBr2⁻ + Br", "note": "The methods disagree on the spin of SbBr2⁻: the singlet is lower in ωB97M-V, by up to 0.03 eV. The relaxed SbBr2⁻ is taken as the triplet in every method.", "ωB97M-V": 0.68, "PBE0-D3(BJ)": 0.8, "r²SCAN-D4": 0.8, "B2GP-PLYP-D3(BJ)": 0.79, "CCSD(T)": 0.72}, {"member": "e⁻ + BiBr3 → BiBr2⁻ + Br", "ωB97M-V": -0.06, "PBE0-D3(BJ)": 0.13, "r²SCAN-D4": 0.12, "B2GP-PLYP-D3(BJ)": 0.1, "CCSD(T)": -0.04}, {"member": "e⁻ + SeBr3 → SeBr2⁻ + Br", "ωB97M-V": -1.92, "PBE0-D3(BJ)": -1.61, "r²SCAN-D4": -1.54, "B2GP-PLYP-D3(BJ)": -1.79, "CCSD(T)": -1.87}, {"member": "e⁻ + TeBr3 → TeBr2⁻ + Br", "ωB97M-V": -1.76, "PBE0-D3(BJ)": -1.45, "r²SCAN-D4": -1.39, "B2GP-PLYP-D3(BJ)": -1.6, "CCSD(T)": -1.7}], "agreement": {"margin": 0.05, "all methods": {"on_each_member's_sign": {"agree": 31, "disagree": 3, "too_close_to_tell": 2}, "on_each_pair's_order": {"agree": 576, "disagree": 34, "too_close_to_tell": 20}}, "PBE0-D3(BJ) against ωB97M-V": {"on_each_member's_sign": {"agree": 33, "disagree": 1, "too_close_to_tell": 2}, "on_each_pair's_order": {"agree": 603, "disagree": 6, "too_close_to_tell": 21}, "mean_difference": 0.258, "mean_absolute_difference_as_percent_of_the_mean_size": 18.6, "mean_absolute_difference_in_changes_between_members_as_percent_of_their_mean_size": 8.9}, "r²SCAN-D4 against ωB97M-V": {"on_each_member's_sign": {"agree": 31, "disagree": 3, "too_close_to_tell": 2}, "on_each_pair's_order": {"agree": 581, "disagree": 28, "too_close_to_tell": 21}, "mean_difference": 0.421, "mean_absolute_difference_as_percent_of_the_mean_size": 30.7, "mean_absolute_difference_in_changes_between_members_as_percent_of_their_mean_size": 16.6}, "B2GP-PLYP-D3(BJ) against ωB97M-V": {"on_each_member's_sign": {"agree": 35, "disagree": 1}, "on_each_pair's_order": {"agree": 605, "disagree": 11, "too_close_to_tell": 14}, "mean_difference": 0.193, "mean_absolute_difference_as_percent_of_the_mean_size": 14.1, "mean_absolute_difference_in_changes_between_members_as_percent_of_their_mean_size": 7.1}, "CCSD(T) against ωB97M-V": {"on_each_member's_sign": {"agree": 35, "disagree": 0, "too_close_to_tell": 1}, "on_each_pair's_order": {"agree": 608, "disagree": 1, "too_close_to_tell": 21}, "mean_difference": 0.0819, "mean_absolute_difference_as_percent_of_the_mean_size": 8.0, "mean_absolute_difference_in_changes_between_members_as_percent_of_their_mean_size": 7.5}}}]}